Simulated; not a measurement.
{"formula": "TlC6OF5", "space_group": "P-1", "property": "electric field gradients and quadrupole couplings", "method": {"name": "r²SCAN+rVV10", "program": "dft", "known_error": "In our tests on 74 crystals, 83 quadrupole couplings of various elements lay typically 10% from the measured ones, and within 25% four times in five, though small ones can be far off."}, "notes": ["The gradients are for atoms at rest. Vzz is the tensor's principal value of largest size. A coupling is the size of eQVzz/h, for the isotope's tabulated quadrupole moment Q (Stone, IAEA, INDC(NDS)-0833, 2021). A site's number counts its element's sites in the structure's order.", "Spin–orbit coupling is left out, which can move the gradients at and beside Tl. In our tests it moved some heavy elements' by next to nothing, and Bi's in Bi₂Se₃ by over half.", "We haven't compared a gradient at Tl with measurement, so the known error doesn't cover it.", "The remaining notes are on the crystal's structure and ground state.", "The gap in r²SCAN+rVV10 is typically 20 to 30% too narrow, by our tests."], "caution": "Some of these results are doubtful; see the notes after them.", "values": {"sites": {"Tl": {"Vzz_1e21_V_per_m2": 11.7, "asymmetry": 0.86}, "C1": {"Vzz_1e21_V_per_m2": 4.41, "asymmetry": 0.39}, "C2": {"Vzz_1e21_V_per_m2": 4.96, "asymmetry": 0.21}, "C3": {"Vzz_1e21_V_per_m2": 4.49, "asymmetry": 0.17}, "C4": {"Vzz_1e21_V_per_m2": -1.7, "asymmetry": 0.27}, "C5": {"Vzz_1e21_V_per_m2": 4.46, "asymmetry": 0.39}, "C6": {"Vzz_1e21_V_per_m2": 4.76, "asymmetry": 0.24}, "O": {"Vzz_1e21_V_per_m2": 14.2, "asymmetry": 0.53, "Vzz_axis": "towards a neighbouring C", "isotope": "17O", "quadrupole_coupling_size_MHz": 8.82, "highest_NQR_line_MHz": 2.52}, "F1": {"Vzz_1e21_V_per_m2": 29.3, "asymmetry": 0.08}, "F2": {"Vzz_1e21_V_per_m2": 28.3, "asymmetry": 0.09}, "F3": {"Vzz_1e21_V_per_m2": 28.9, "asymmetry": 0.11}, "F4": {"Vzz_1e21_V_per_m2": 28.2, "asymmetry": 0.1}, "F5": {"Vzz_1e21_V_per_m2": 29.0, "asymmetry": 0.12}}}, "structure": {"cell": {"a": 4.161, "b": 8.913, "c": 9.683, "alpha": 109.17, "beta": 102.21, "gamma": 88.6}, "sites": [["Tl", "2i", 0.1975, 0.344, 0.3215], ["C", "2i", 0.0097, 0.8825, 0.3057], ["C", "2i", 0.0241, 0.2258, 0.6232], ["C", "2i", 0.2023, 0.1278, 0.8288], ["C", "2i", 0.2679, 0.3501, 0.6801], ["C", "2i", 0.4462, 0.2485, 0.8895], ["C", "2i", 0.4768, 0.3555, 0.8164], ["O", "2i", 0.2927, 0.454, 0.6127], ["F", "2i", 0.1715, 0.0232, 0.8979], ["F", "2i", 0.1918, 0.7869, 0.5063], ["F", "2i", 0.252, 0.9959, 0.3648], ["F", "2i", 0.2789, 0.5309, 0.1214], ["F", "2i", 0.3446, 0.7394, 0.9811]], "relaxed_in": "r²SCAN+rVV10", "starting_structure": "a measured one from the Crystallography Open Database"}, "ground_state": {"method": "r²SCAN+rVV10", "program": "dft", "energy_above_hull_meV_per_atom": 357, "magnetic_order": "none"}, "notes_on_the_results": {"notes": ["By Löwdin's projections, O's p orbital along the axis of Vzz holds 1.37 electrons, and the two across it 1.73 each on average. These counts move charge from anions to cations, so they compare only between sites with like neighbours, and to about 0.03 electron. In our tests such counts followed large changes of a gradient, but not always those of about 10%.", "Where the asymmetry is near 1, Vzz's sign and axis say little.", "The remaining notes are on the crystal's structure and ground state.", "Its volume ends 5% smaller than in the measured structure from which it began. The calculation leaves out thermal and zero-point expansion."]}, "run_times": {"this_property": ["r²SCAN+rVV10 single point with electric field gradients (26 atoms, 128 k-points): 14 s on 16 vCPUs (AMD EPYC).", "r²SCAN+rVV10 single point (26 atoms, 128 k-points): 22 s on 16 vCPUs (AMD EPYC).", "Together these used 9.6 vCPU-minutes."]}}